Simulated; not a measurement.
{"formula": "SbP2O6F2", "space_group": "P-3", "property": "electric field gradients and quadrupole couplings", "method": {"name": "r²SCAN+rVV10", "program": "dft", "known_error": "In our tests on 74 crystals, none a known magnet or with a U, 83 quadrupole couplings lay typically 10% from the measured ones, but small ones can be far off, and in four salts with nearly degenerate d orbitals Fe's Mössbauer splittings were mostly 1.6 to 3 times too large."}, "notes": ["The gradients are for atoms at rest. Vzz is the tensor's principal value of largest size. A coupling is the size of eQVzz/h, for the isotope's tabulated quadrupole moment Q (Stone, IAEA, INDC(NDS)-0833, 2021).", "Spin–orbit coupling is left out, which can move the gradients at and beside Sb. In our tests it moved some heavy elements' by next to nothing, and Bi's in Bi₂Se₃ by over half.", "The gradients are those of the magnetic state, whose order, uneven filling of the orbitals or slight distortion can give a site a gradient or an asymmetry that the structure's symmetry forbids. Where it makes a site's atoms differ, the largest is given. An NQR line leaves out the hyperfine field of that order, which would split it.", "The remaining notes are on the crystal's structure and ground state.", "r²SCAN+rVV10 can choose the wrong magnetic order, or give one to a crystal that really has none."], "caution": "The crystal's structure or ground state is in some doubt; see the notes after the results.", "structure": {"cell": {"a": 5.049, "c": 6.805}, "sites": [["Sb", "1a", 0, 0, 0], ["P", "2d", "1/3", "2/3", 0.2423], ["O", "6g", 0.0575, 0.3637, 0.1823], ["F", "2d", "1/3", "2/3", 0.4689]], "relaxed_in": "r²SCAN+rVV10", "starting_structure": "a calculated one from the Alexandria database"}, "values": {"sites": {"Sb": {"Vzz_1e21_V_per_m2": 0.31, "asymmetry": 0.0, "Vzz_axis": "along c", "isotope": "121Sb", "quadrupole_coupling_size_MHz": 4.12, "highest_NQR_line_MHz": 1.24}, "P": {"Vzz_1e21_V_per_m2": 4.58, "asymmetry": 0.0}, "O": {"Vzz_1e21_V_per_m2": 10.9, "asymmetry": 0.4, "isotope": "17O", "quadrupole_coupling_size_MHz": 6.73, "highest_NQR_line_MHz": 1.96}, "F": {"Vzz_1e21_V_per_m2": 17.1, "asymmetry": 0.0}}}, "ground_state": {"method": "r²SCAN+rVV10", "program": "dft", "energy_above_hull_meV_per_atom": 51, "magnetic_order": "antiferromagnetic"}, "notes_on_the_results": {"notes": ["By Löwdin's projections, Sb's p orbital along the axis of Vzz holds 0.51 electrons, and the two across it 0.52 each on average. These counts move charge from anions to cations, so they compare only between sites with like neighbours, and to about 0.03 electron. In our tests an imbalance of under 0.2 electron followed the gradient poorly.", "The remaining notes are on the crystal's structure and ground state.", "Where a spin is spread over several atoms, as here, the gap in r²SCAN+rVV10 was typically about half of HSE06's in our tests.", "By the formula's charges, its Sb has a partly filled s shell, so in the real crystal those ions may split into two valences, and have no moments. In our tests the lowest forms of BaBiO₃, SrBiO₃ and BiO₂ had two Bi sites and no moments."]}, "run_times": {"this_property": ["r²SCAN+rVV10 single point with electric field gradients (22 atoms, 144 k-points, spin-polarised): 21 s on 16 vCPUs (AMD EPYC).", "r²SCAN+rVV10 single point (22 atoms, 144 k-points, spin-polarised): 26 s on 16 vCPUs (AMD EPYC).", "Together these used 13 vCPU-minutes."]}}